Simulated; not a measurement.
{"formula": "HfTaRu2", "space_group": "P4/mmm", "property": "electric field gradients and quadrupole couplings", "method": {"name": "r²SCAN", "program": "dft", "known_error": "In our tests on 74 crystals, none a known magnet or with a U, 83 quadrupole couplings lay typically 10% from the measured ones, but small ones can be far off, and in four salts with nearly degenerate d orbitals Fe's Mössbauer splittings were mostly 1.6 to 3 times too large."}, "notes": ["The gradients are for atoms at rest. Vzz is the tensor's principal value of largest size. A coupling is the size of eQVzz/h, for the isotope's tabulated quadrupole moment Q (Stone, IAEA, INDC(NDS)-0833, 2021).", "Spin–orbit coupling is left out, which can move the gradients at and beside Hf and Ta. In our tests it moved some heavy elements' by next to nothing, and Bi's in Bi₂Se₃ by over half.", "The gradients are those of the magnetic state, whose order, uneven filling of the orbitals or slight distortion can give a site a gradient or an asymmetry that the structure's symmetry forbids. Where it makes a site's atoms differ, the largest is given. An NQR line leaves out the hyperfine field of that order, which would split it."], "caution": "Some of these results are doubtful; see the notes after them.", "values": {"sites": {"Hf": {"Vzz_1e21_V_per_m2": -0.38, "asymmetry": 0.0, "Vzz_axis": "along c", "isotope": "177Hf", "quadrupole_coupling_size_MHz": 30.9, "highest_NQR_line_MHz": 6.63}, "Ta": {"Vzz_1e21_V_per_m2": -0.43, "asymmetry": 0.0, "isotope": "181Ta", "quadrupole_coupling_size_MHz": 32.9, "highest_NQR_line_MHz": 7.06}, "Ru": {"Vzz_1e21_V_per_m2": 0.75, "asymmetry": 0.0, "isotope": "101Ru", "quadrupole_coupling_size_MHz": 8.34, "highest_NQR_line_MHz": 2.5}}}, "structure": {"cell": {"a": 3.171, "c": 6.469}, "sites": [["Hf", "1a", 0, 0, 0], ["Ta", "1b", 0, 0, 0.5], ["Ru", "2h", 0.5, 0.5, 0.2574]], "relaxed_in": "r²SCAN", "starting_structure": "a calculated one from the Alexandria database"}, "ground_state": {"method": "r²SCAN", "program": "dft", "energy_above_hull_meV_per_atom": 49, "magnetic_order": "ferromagnetic", "kind_of_order_is_decided_in_this_method": false}, "notes_on_the_results": {"notes": ["At Hf, a coarser mesh of k-points changes the gradient by 6%.", "At Ta and Ru, a coarser mesh of k-points may change the gradient by up to a quarter, or by 0.04 × 10²¹ V/m² where it is small.", "The remaining notes are on the crystal's structure and ground state.", "The magnetic order is undecided, since the lowest states are too close to rank with confidence. DFT often gives a metal weak moments that the real one lacks, so this one's may not be real."]}, "run_times": {"this_property": ["r²SCAN single point with electric field gradients, 2 runs (4 atoms, spin-polarised): 53 s (5,832 k-points) and 74 s (15,000 k-points) on 16 vCPUs (Intel Xeon)."]}}